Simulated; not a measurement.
{"formula": "Na2MnHf2Se6", "space_group": "C2/m", "property": "effective masses", "method": {"name": "r²SCAN+rVV10 without spin–orbit coupling or phonons, as the bare bands' conductivity masses, averaged over each edge's carriers at 300 K", "program": "The DFT code and BoltzTraP2 26.3.1", "known_error": "We have no test on magnets, whose masses depend strongly on the functional."}, "notes": ["A carrier's mass is the harmonic mean over directions.", "The distance to the next band is the least at one k-point, among the states within 0.1 eV of the edge.", "The masses are averaged over magnetic domains.", "The moments are held in their order, which a real crystal may have lost at 300 K. Another order, even of nearly the same energy, can halve or double a heavy mass.", "The remaining notes are on the crystal's structure and ground state.", "Without a U, the gap in r²SCAN+rVV10 of a compound with moments on an open d shell can be several times too narrow.", "r²SCAN+rVV10 can choose the wrong magnetic order, or give one to a crystal that really has none."], "structure": {"cell": {"a": 6.628, "b": 11.546, "c": 7.258, "beta": 107.56}, "sites": [["Na", "4g", 0, 0.164, 0], ["Mn", "2c", 0, 0, 0.5], ["Hf", "4h", 0, 0.3329, 0.5], ["Se", "4i", 0.2676, 0, 0.2807], ["Se", "8j", 0.2427, 0.1693, 0.7203]], "relaxed_in": "r²SCAN+rVV10", "starting_structure": "a calculated one from the Alexandria database"}, "values": {"electron_mass_mₑ": 0.75, "electron_masses_by_direction_mₑ": {"along b": 0.47, "at 6° from the normal to the bc plane": 0.76, "at 6° from c": 1.8}, "electron_density_of_states_mass_mₑ": 1.4, "effective_density_of_conduction_states_at_300_K_per_cm3": 4.3e+19, "distance_to_the_next_conduction_band_of_its_spin_eV": 0.06, "hole_mass_mₑ": 2.8, "hole_masses_by_direction_mₑ": {"along b": 1.5, "at 5° from a": 3.0, "at 5° from the normal to the ab plane": 14}, "hole_density_of_states_mass_mₑ": 4.7, "effective_density_of_valence_states_at_300_K_per_cm3": 2.6e+20, "distance_to_the_next_valence_band_of_its_spin_eV": 0.08}, "ground_state": {"method": "r²SCAN+rVV10", "program": "dft", "energy_above_hull_meV_per_atom": 7, "magnetic_order": "antiferromagnetic"}, "notes_on_the_results": {"notes": ["The magnetic cell is twice as large as the crystal's primitive cell. That folds the bands, so the next band can be the same one, brought from another wavevector."]}, "run_times": {"this_property": ["r²SCAN+rVV10 single point with band energies, 5 runs (22 atoms, 90 k-points, spin-polarised): from 74 s (bands at 285 k-points) to 5.6 min (bands at 320 k-points) on 16 vCPUs, summing to 17 min.", "BoltzTraP2, band interpolation and Boltzmann transport (22 atoms, 16 bands, 575 irreducible k-points): 9 s on 4 vCPUs (AMD EPYC).", "Together these used 4.5 vCPU-hours."]}}